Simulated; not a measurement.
{"formula": "BaCmAgPo3", "space_group": "Cmcm", "property": "altermagnetism and spin splitting", "method": {"name": "r²SCAN+rVV10", "program": "dft", "known_error": "Its classing of a given order agreed with a second analysis for all 137 antiferromagnets in our tests, so it is as sure as the calculated order and structure."}, "notes": ["In the calculated order, spins are opposed in all of the Cm–Cm pairs at 4.63 Å and in none at 5.90 Å. The real crystal's pattern can be another.", "The values leave out spin–orbit coupling.", "The remaining notes are on the crystal's structure and ground state.", "Nearly all the compounds of Cm and Po from which the hull is built are copies of like elements' compounds, so a missing competing phase is likelier than usual.", "The ground state's band edges weren't searched for again with spin–orbit coupling, so its gap with that may be too wide. The ground state's two gaps alone don't show whether spin–orbit coupling has inverted the bands.", "Without spin–orbit coupling, the gap in r²SCAN+rVV10 of a compound of Pb, Bi or Po can be far wider than the real one, as it is in PbTe and Bi₂Te₃.", "With spin–orbit coupling a gap in r²SCAN+rVV10 is usually too narrow, unless the bands are inverted, so it needn't be nearer the real one than the gap without.", "r²SCAN+rVV10 can choose the wrong magnetic order, or give one to a crystal that really has none."], "caution": "Some of these results are doubtful; see the notes after them.", "values": {"is_altermagnet": false, "largest_spin_moment_within_a_sphere_μB": 6.87, "best_other_order_less_best_altermagnet_meV_per_magnetic_atom": -0.3}, "structure": {"cell": {"a": 4.631, "b": 15.296, "c": 11.795}, "sites": [["Ba", "4c", 0, 0.2421, 0.25], ["Cm", "4a", 0, 0, 0], ["Ag", "4c", 0, 0.5327, 0.25], ["Po", "4c", 0, 0.9178, 0.25], ["Po", "8f", 0, 0.3571, 0.5521]], "relaxed_in": "r²SCAN+rVV10", "starting_structure": "a guess, made by putting other elements into another crystal's structure, with its cell estimated from like compounds, by learned potentials and a fit to DFT's volumes"}, "ground_state": {"method": "r²SCAN+rVV10", "program": "dft", "energy_above_hull_meV_per_atom": 0, "magnetic_order": "antiferromagnetic"}, "notes_on_the_results": {"notes": ["It isn't an altermagnet, since a translation takes one spin's atoms to the other's, which makes the two spins' bands the same at every k-point. Of the orders that were searched, the best altermagnet lies within 0.5 meV per Cm of it, which is too close to rank. That compares the best order of each sort on the structure and k-points of the search's rougher runs, and so leaves out what each gains by relaxing."]}}